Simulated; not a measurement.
{"formula": "Ti2Ni2Ir2GaAl", "space_group": "P-4m2", "property": "electric field gradients and quadrupole couplings", "method": {"name": "r²SCAN", "program": "our DFT code", "known_error": "These runs use's own PAW data, which differ from the ground state's."}, "notes": ["The gradients are for atoms at rest. Vzz is the tensor's principal value of largest size. A coupling is the size of eQVzz/h, for the isotope's tabulated quadrupole moment Q (Stone, IAEA, INDC(NDS)-0833, 2021). A site's number counts its element's sites in the structure's order.", "Spin–orbit coupling is left out, which can move the gradients at and beside Ir. In our tests it moved some heavy elements' by next to nothing, and Bi's in Bi₂Se₃ by over half."], "caution": "Some of these results are doubtful; see the notes after them.", "values": {"sites": {"Ti1": {"Vzz_1e21_V_per_m2": -0.8, "asymmetry": 0.0, "isotope": "49Ti", "quadrupole_coupling_size_MHz": 4.77, "highest_NQR_line_MHz": 1.02}, "Ti2": {"Vzz_1e21_V_per_m2": -0.15, "asymmetry": 0.0, "isotope": "49Ti", "quadrupole_coupling_size_MHz": 0.879, "highest_NQR_line_MHz": 0.188}, "Ni": {"Vzz_1e21_V_per_m2": -5.04, "asymmetry": 0.12, "isotope": "61Ni", "quadrupole_coupling_size_MHz": 19.8, "highest_NQR_line_MHz": 9.9}, "Ir": {"Vzz_1e21_V_per_m2": -9.02, "asymmetry": 0.27, "Vzz_axis": "along c", "isotope": "191Ir", "quadrupole_coupling_size_MHz": 178, "highest_NQR_line_MHz": 90.1}, "Ga": {"Vzz_1e21_V_per_m2": 2.45, "asymmetry": 0.0, "isotope": "69Ga", "quadrupole_coupling_size_MHz": 10.1, "highest_NQR_line_MHz": 5.07}, "Al": {"Vzz_1e21_V_per_m2": 0.59, "asymmetry": 0.0, "isotope": "27Al", "quadrupole_coupling_size_MHz": 2.08, "highest_NQR_line_MHz": 0.623}}}, "structure": {"cell": {"a": 3.921, "c": 7.002}, "sites": [["Ti", "1a", 0, 0, 0], ["Ti", "1c", 0.5, 0.5, 0.5], ["Ni", "2g", 0, 0.5, 0.2487], ["Ir", "2g", 0, 0.5, 0.7465], ["Ga", "1b", 0.5, 0.5, 0], ["Al", "1d", 0, 0, 0.5]], "relaxed_in": "r²SCAN", "starting_structure": "a calculated one from the Open Quantum Materials Database"}, "ground_state": {"method": "r²SCAN", "program": "our DFT code", "energy_above_hull_meV_per_atom": 39, "magnetic_order": "none"}, "notes_on_the_results": {"notes": ["By Löwdin's projections in our DFT code, Ir's d orbitals hold 8.08 electrons, and dxy + dx²−y² − (dxz + dyz)/2 − dz² is −0.01, with z along the axis of Vzz. These counts move charge from anions to cations, so they compare only between sites with like neighbours, and to about 0.03 electron. A positive imbalance makes Vzz more positive, but uneven p orbitals, which aren't counted, often outweigh it.", "The gradient at Ir is less sure than the known error says.", "The gradient at Ni is less sure than the known error says. In our repeats of gradients over 0.3 × 10²¹ V/m² that passed our other checks, our DFT code's and VASP's sizes differed by over a quarter at 17 of 48 sites of Ni, against 4% of the sites of most other elements.", "At Ti1, Ti2, Ni, Ga and Al, a coarser mesh of k-points may change the gradient by up to a quarter, or by 0.04 × 10²¹ V/m² where it is small.", "The remaining notes are on the crystal's structure and ground state.", "The crystal's relaxation moved far from the starting structure."]}, "run_times": {"this_property": ["Our DFT code, r²SCAN single point with electric field gradients (8 atoms, 3,600 k-points): 2.0 min on 4 vCPUs (Intel Xeon).", "Our DFT code, r²SCAN single point with electric field gradients on a coarser k-mesh as a check (8 atoms, 1,728 k-points): 91 s on 4 vCPUs (Intel Xeon).", "Our DFT code, r²SCAN single point (8 atoms, 810 k-points): 32 s on 4 vCPUs (AMD EPYC).", "Together these used 16 vCPU-minutes."]}}